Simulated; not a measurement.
{"formula": "Ca3LaAu2", "space_group": "Pmc2_1", "property": "plasma frequency and Fermi velocity", "method": {"name": "r²SCAN", "program": "The DFT code and BoltzTraP2 26.3.1", "known_error": "In our tests on 28 metals, its plasma frequencies missed the measured ones by 13% in the median and were mostly too high, most of all in the magnets Fe and FeSn, at 1.7 and 2.6 times the measured."}, "notes": ["BoltzTraP2 interpolated the bands from 1776 irreducible k-points. The sums over the Fermi surface are at 300 K, without spin–orbit coupling. The plasma frequency is Drude's, unscreened. All electrons are taken to have one mean free path λ, which isn't calculated. Correlations that make electrons heavier are left out."], "structure": {"cell": {"a": 4.131, "b": 10.87, "c": 8.085}, "sites": [["Ca", "2a", 0, 0.0647, 0], ["Ca", "2a", 0, 0.2867, 0.3144], ["Ca", "2b", 0.5, 0.1929, 0.6588], ["La", "2b", 0.5, 0.4469, 0.9715], ["Au", "2a", 0, 0.4047, 0.686], ["Au", "2b", 0.5, 0.0818, 0.2944]], "relaxed_in": "r²SCAN", "starting_structure": "a calculated one from the Alexandria database"}, "values": {"plasma_frequency_eV": 1.95, "rms_fermi_velocity_1e5_m_per_s": 2.62, "resistivity_times_mean_free_path_1e-16_ohm_m2": 37.2, "lowest_plasma_frequency_eV": 1.42, "highest_plasma_frequency_eV": 2.56, "resistivity_times_mean_free_path_along_best_axis_1e-16_ohm_m2": 24.6, "resistivity_times_mean_free_path_along_worst_axis_1e-16_ohm_m2": 56.3}, "ground_state": {"method": "r²SCAN", "program": "dft", "energy_above_hull_meV_per_atom": 27, "magnetic_order": "none"}, "notes_on_the_results": {"notes": ["The plasma frequency is 2.56 eV along a, 1.68 along c and 1.42 along b, with a root mean square of 1.95. On their own k-mesh, these sums have 0.64 states per eV and atom at the Fermi level.", "The resistivity times λ is 24.6 × 10⁻¹⁶ Ω m² along a, 44.7 along c and 56.3 along b, with a harmonic mean of 37.2."]}, "run_times": {"this_property": ["r²SCAN single point with band energies, 10 runs (12 atoms, 120 k-points): from 20 s (bands at 46 k-points) to 85 s (bands at 888 k-points) on 16 vCPUs (AMD EPYC), summing to 8.2 min.", "BoltzTraP2, band interpolation and Boltzmann transport, 5 runs (12 atoms, 8 bands): from 2 s (46 irreducible k-points) to 14 s (1,776 irreducible k-points) on 4 vCPUs (Intel Xeon), summing to 24 s.", "Together these used 2.2 vCPU-hours."]}}